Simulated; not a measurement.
{"formula": "Ag2InAlTe4", "space_group": "I-4", "property": "point defect", "of": {"defect": "Ag vacancy", "site": ["Ag", "2c", 0, 0.5, 0.25]}, "method": {"name": "DD-RSH-CAM supercell at one k-point, with the atoms held where r²SCAN+rVV10 left them after a search in PBEsol, and corrected for its size", "program": "VASP 6.6.1, with our DFT code for the band gap and the permittivities, and pydefect 0.10.1 for the correction", "known_error": "This sort of defect wasn't checked systematically, but donors' levels deeper than 0.1 eV were 0.4 eV from measured ones on average, and anion vacancies' 0.2 eV."}, "notes": ["Charges from +1 to −1 were calculated, in a supercell of 48 atoms whose images lie 11.9 Å apart. There, at one mean-value k-point, away from Γ, VASP relaxed seven defect structures with PBEsol, and then, with r²SCAN+rVV10, the best at each charge that the defect held. A relaxation stops, often at its first step in the second functional, once it is predicted to gain under 4 meV more in the first or 8 meV in the second, and that gain is counted. One that runs out of steps may have up to 50 meV left. The size correction (after Kumagai and Oba) uses a static permittivity of 10.6 to 10.9 by axis. Of two sites it is on the one that is lowest at a charge of −1, by 0.03 eV in PBEsol. Its other charges were started only there, and on another site its levels may differ.", "A shallow level's depth isn't the hybrid's own, since the model takes its mass and permittivity from the study in r²SCAN.", "The remaining notes are on the crystal's structure and ground state.", "r²SCAN+rVV10 puts Cu's and Ag's filled d levels too high, so such a compound's gap is typically 0.6 to 1.1 eV too narrow, and can close.", "With spin–orbit coupling a gap in r²SCAN+rVV10 is usually too narrow, so it needn't be nearer the real one than the gap without."], "caution": "Some of these results are doubtful; see the notes after them.", "structure": {"cell": {"a": 6.407, "c": 12.401}, "sites": [["Ag", "2a", 0, 0, 0], ["Ag", "2c", 0, 0.5, 0.25], ["In", "2b", 0, 0, 0.5], ["Al", "2d", 0, 0.5, 0.75], ["Te", "8g", 0.2374, 0.2584, 0.8693]], "relaxed_in": "r²SCAN+rVV10", "starting_structure": "a calculated one, made by putting other elements into a structure from the Materials Project or the Crystallography Open Database and relaxing it with the learned potential PET-OMat"}, "values": {"host_band_gap_eV": 1.84, "stable_charges": [0, -1], "transition_levels": [{"charges": "0/-1", "above_valence_band_eV": 0.05, "below_conduction_band_eV": 1.8, "kind": "shallow acceptor"}]}, "ground_state": {"method": "r²SCAN+rVV10", "program": "our DFT code", "energy_above_hull_meV_per_atom": 0, "magnetic_order": "none"}, "notes_on_the_results": {"notes": ["VASP then ran DD-RSH-CAM on two of the defect's structures and on the perfect cell, with the atoms held. Those are the states that were stable in r²SCAN or might become so, and the hybrid hasn't tested any other charge. The valence-band top is the perfect cell's highest level, moved by r²SCAN's step from its k-point to the true top, and the gap of 1.8 eV is DD-RSH-CAM's by our DFT code. These values leave out spin–orbit coupling, which narrows the ground state's gap by 0.18 eV. DD-RSH-CAM's share of exact exchange falls from 100% at short range to 12% at long range, which is the inverse of the crystal's electronic permittivity, and is half way between at 0.4 Å.", "As the Fermi level rises through the gap, the defect's charge goes from 0 to −1. (0/−1) is shallow: no deeper state of its hole was found, and a hydrogen-like model with a calculated band mass of 0.38 free-electron masses binds it by roughly 0.046 eV. No positive state was found to be stable in the gap.", "Counting from the valence-band top, the study from r²SCAN+rVV10's energies, in HSE06's gap of 1.5 eV, has (0/−1) shallow, about 0.046 eV from the valence-band top by a hydrogen-like model.", "At a charge of −1, its 4 nearest Te (at first 2.79 Å away) move about 0.2 Å inwards.", "In DD-RSH-CAM some of the charge is in a band at a charge of 0, so that state is left out.", "These further numbers aren't settled. A state at a charge of 0 isn't counted, since some of the charge is in a band. If it is counted, then by DD-RSH-CAM's own states, at 0 and −1, (0/−1) lies 0.13 eV above the valence-band top. The energy of so spread a hole depends on the cell. At its one k-point, the perfect crystal's highest filled level lies 0.19 eV below the valence-band top, and the hole gains up to 0.19 eV by exchange with itself."]}, "run_times": {"this_property": ["Our DFT code, r²SCAN DFPT permittivity and Born charges with their ground state (8 atoms, 5×5×5 k-mesh, 7×7×7 k-mesh for the density and further k-points of its own for the field's response): 92 s on 16 vCPUs (AMD EPYC).", "Our DFT code, RPA@r²SCAN dielectric matrix at one q-point with its ground state (8 atoms, 4 k-points, 1,062 empty bands, 150 eV screening cutoff): 36 s on 16 vCPUs (AMD EPYC).", "Our DFT code, DD-RSH-CAM single point (8 atoms, 75 k-points): 70 s on 16 vCPUs (AMD EPYC).", "Our DFT code, DD-RSH-CAM's screened stand-in single point with band energies (8 atoms, 75 k-points, bands at 3 k-points): 1.8 min on 16 vCPUs (AMD EPYC).", "Our DFT code, r²SCAN single point, 2 runs (8 atoms): 15 s (36 k-points) and 30 s (144 k-points) on 4 vCPUs (Intel Xeon).", "Our DFT code, r²SCAN single point with band energies, 3 runs (8 atoms): from 8 s (36 k-points, bands at 3 k-points) to 37 s (36 k-points, bands at 49 k-points) on 4 vCPUs, summing to 64 s.", "Our DFT code, HSE06 single point with band energies (8 atoms, 75 k-points, bands at 3 k-points): 99 s on 16 vCPUs (AMD EPYC).", "Our DFT code, r²SCAN DFPT Γ-point phonons, permittivity and Born charges with their ground state (8 atoms, 5×5×5 k-mesh, 7×7×7 k-mesh for the density and further k-points of its own for the field's response): 2.3 min on 16 vCPUs (AMD EPYC).", "pydefect, finite-size charge corrections, 7 runs: 2 to 3 s each on 4 vCPUs (AMD EPYC), summing to 17 s.", "Its runs, timed or not, include those on the perfect crystal, and the semilocal search for the defect's structures."]}}